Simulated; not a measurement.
{"formula": "LaAuO", "space_group": "P4/nmm", "property": "point defect", "of": {"defect": "interstitial H"}, "method": {"name": "DD-RSH-CAM supercell at one k-point, with the atoms held where r²SCAN left them after a search in PBEsol, and corrected for its size", "program": "VASP 6.6.1, with our DFT code for the band gap and the permittivities, and pydefect 0.10.1 for the correction", "known_error": "Hydrogen's levels were 0.13 eV from measured ones on average in eight semiconductors."}, "notes": ["Charges from +1 to −1 were calculated, in a supercell of 48 atoms whose images lie 11.1 Å apart. There, at one mean-value k-point, away from Γ, VASP relaxed eleven defect structures with PBEsol, and then, with r²SCAN, the best at each charge that the defect held. A relaxation stops, often at its first step in the second functional, once it is predicted to gain under 4 meV more in the first or 8 meV in the second, and that gain is counted. One that runs out of steps may have up to 50 meV left. The size correction (after Kumagai and Oba) uses a static permittivity of 19 to 27 by axis.", "Only its likeliest places were calculated, so a lower one may have been missed. Only the nearest neighbours are listed, so longer bonds may be left out.", "A shallow level's depth isn't the hybrid's own, since the model takes its mass and permittivity from the study in r²SCAN."], "caution": "Some of these results are doubtful; see the notes after them.", "structure": {"origin_choice": 2, "cell": {"a": 4.05, "c": 7.562}, "sites": [["La", "2c", 0.25, 0.25, 0.1633], ["Au", "2c", 0.25, 0.25, 0.587], ["O", "2a", 0.75, 0.25, 0]], "relaxed_in": "r²SCAN", "starting_structure": "a calculated one, made by putting other elements into a structure from the Materials Project or the Crystallography Open Database and relaxing it with the learned potential PET-OMat"}, "values": {"host_band_gap_eV": 0.36, "stable_charges": [1, 0], "transition_levels": [{"charges": "+1/0", "above_valence_band_eV": 0.36, "below_conduction_band_eV": 0.0, "kind": "shallow donor"}]}, "ground_state": {"method": "r²SCAN", "program": "our DFT code", "energy_above_hull_meV_per_atom": 0, "magnetic_order": "none"}, "notes_on_the_results": {"notes": ["The perfect crystal gains by a distortion that a defect or a carrier set off in another calculation, so it is probably unstable at 0 K, and these numbers are for the undistorted form.", "VASP then ran DD-RSH-CAM on three of the defect's structures and on the perfect cell, with the atoms held. Those are the states that were stable in r²SCAN or might become so, and the hybrid hasn't tested any other charge. The valence-band top is the perfect cell's highest level, moved by r²SCAN's step from its k-point to the true top, and the gap of 0.4 eV is DD-RSH-CAM's by our DFT code. These values leave out spin–orbit coupling, which narrows the ground state's gap by 0.04 eV. DD-RSH-CAM's share of exact exchange falls from 100% at short range to 8% at long range, which is the inverse of the crystal's electronic permittivity, and is half way between at 0.4 Å. Where a band edge is made of d levels whose shell isn't full, DD-RSH-CAM's gap can be far too wide: by 1 to 3 eV in the monoxides from MnO to NiO (Liu et al., 2020, J. Phys.: Condens. Matter 32, 015502). In our tests it is 0.7 eV too wide in TiO₂, whose shell is empty, and in LiCoO₂, whose cobalt has no moment, it is 6.5 eV where HSE06 gives 4.2.", "As the Fermi level rises through the gap, the defect's charge goes from +1 to 0. (+1/0) is shallow: no deeper state of its electron was found, and a hydrogen-like model with a calculated band mass of 0.38 free-electron masses binds it by under 0.01 eV. No negative state was found to be stable in the gap (though the crossing (+1/−1) lies only 0.28 eV inside the conduction band).", "Counting from the valence-band top, the study from r²SCAN's energies, in HSE06's gap of 0.4 eV, has (+1/0) shallow, under 0.01 eV from the conduction-band bottom by a hydrogen-like model.", "At a charge of +1, it has 1 Au at 1.64 Å, and one Au atom has moved 0.8 Å away from it.", "Much of the conduction-band bottom lies on La, whose 4f levels r²SCAN misplaces, so the defect's levels are less sure than usual.", "The remaining notes are on the crystal's structure and ground state.", "In r²SCAN, a gap as narrow as this crystal's is often half the real one, or less."]}, "run_times": {"this_property": ["Our DFT code, r²SCAN DFPT permittivity and Born charges with their ground state (6 atoms, 192 k-points, 1,183-point k-mesh for the density and further k-points of its own for the field's response): 73 s on 4 vCPUs (AMD EPYC).", "Our DFT code, RPA@r²SCAN dielectric matrix at one q-point with its ground state (6 atoms, 4 k-points, 1,113 empty bands, 150 eV screening cutoff): 13 s on 16 vCPUs (AMD EPYC).", "Our DFT code, DD-RSH-CAM single point (6 atoms, 128 k-points): 46 s on 16 vCPUs (AMD EPYC).", "Our DFT code, DD-RSH-CAM's screened stand-in single point with band energies (6 atoms, 128 k-points, bands at 3 k-points): 54 s on 16 vCPUs (AMD EPYC).", "Our DFT code, r²SCAN single point (6 atoms, 64 k-points): 5 s on 4 vCPUs (Intel Xeon 6975P-C).", "Our DFT code, HSE06 single point with band energies (6 atoms, 128 k-points, bands at 3 k-points): 47 s on 16 vCPUs (AMD EPYC).", "Our DFT code, r²SCAN single point with band energies (6 atoms, 144 k-points, bands at 4 k-points): 7 s on 4 vCPUs (AMD EPYC).", "Our DFT code, r²SCAN DFPT Γ-point phonons, permittivity and Born charges with their ground state (6 atoms, 192 k-points, 1,183-point k-mesh for the density and further k-points of its own for the field's response): 78 s on 4 vCPUs (Intel Xeon 6975P-C).", "pydefect, finite-size charge corrections, 13 runs: 1 to 2 s each on 4 vCPUs, summing to 25 s.", "Its runs, timed or not, include those on the perfect crystal, and the semilocal search for the defect's structures."]}}